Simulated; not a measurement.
{"formula": "Ba3Gd4O9", "space_group": "R32", "property": "shifts of the vibrations at Γ with pressure", "method": {"name": "harmonic modes at Γ, from force constants by displacements in r²SCAN, in cells with 2% less and more volume, with the shape and atoms relaxed, in the same magnetic order", "program": "The DFT code, with our own scripts for the modes and their slopes", "known_error": "We haven't tested a magnet's slopes against measurement, but in 14 insulators without moments, half of 62 measured slopes, all under 10 cm⁻¹ per GPa, were met within 0.4."}, "notes": ["A Grüneisen parameter is −d ln ν/d ln V, and a slope is that times the frequency over the bulk modulus, both at zero pressure and 0 K.", "A line whose frequency is imaginary or zero is given no shift.", "In our tests, two codes' Grüneisen parameters differed by up to 0.15 for lines above 170 cm⁻¹, and mostly by up to 0.4 for those from 90 to 150, and none under 90 was compared. For a line near 90 cm⁻¹ that pressure softens fast, they were −5.9 and −4.4.", "Polar modes are taken at their transverse frequencies.", "A negative frequency is an imaginary one.", "Wavevectors q are in the reciprocal axes of the conventional cell.", "The remaining notes are on the crystal's structure and ground state.", "The gap in r²SCAN is typically 20 to 30% too narrow, by our tests.", "r²SCAN can choose the wrong magnetic order, or give one to a crystal that really has none."], "caution": "Some of these results are doubtful; see the notes after them.", "values": {"highest_mode_slope_cm-1_per_GPa": 7.8, "highest_mode_gruneisen_parameter": 1.29, "least_gruneisen_parameter_of_modes_from_50_cm-1": 0.3, "modes": [{"frequency_cm-1": -14, "symmetry": "A2", "allowed_in": "infrared", "gruneisen_parameter": null, "slope_cm-1_per_GPa": null, "kinetic_energy_and_motion": "Ba 84%"}, {"frequency_cm-1": 72, "symmetry": "E", "allowed_in": "Raman and infrared", "gruneisen_parameter": 1.5, "slope_cm-1_per_GPa": 1.0, "kinetic_energy_and_motion": "Ba 42%, Gd 31%, O 26%"}, {"frequency_cm-1": 77, "symmetry": "E", "allowed_in": "Raman and infrared", "gruneisen_parameter": 2.4, "slope_cm-1_per_GPa": 1.7, "kinetic_energy_and_motion": "Ba 72%, Gd 25%"}, {"frequency_cm-1": 97, "symmetry": "A1", "allowed_in": "Raman", "gruneisen_parameter": 1.9, "slope_cm-1_per_GPa": 1.7, "kinetic_energy_and_motion": "Ba 74%, Gd 25%"}, {"frequency_cm-1": 107, "symmetry": "E", "allowed_in": "Raman and infrared", "gruneisen_parameter": 3.1, "slope_cm-1_per_GPa": 3.1, "kinetic_energy_and_motion": "Ba 75%, Gd 16%"}, {"frequency_cm-1": 109, "symmetry": "A2", "allowed_in": "infrared", "gruneisen_parameter": 0.3, "slope_cm-1_per_GPa": 0.3, "kinetic_energy_and_motion": "Ba 74%, Gd 18%"}, {"frequency_cm-1": 125, "symmetry": "A1", "allowed_in": "Raman", "gruneisen_parameter": 1.6, "slope_cm-1_per_GPa": 1.9, "kinetic_energy_and_motion": "Gd 86%"}, {"frequency_cm-1": 131, "symmetry": "E", "allowed_in": "Raman and infrared", "gruneisen_parameter": 2.1, "slope_cm-1_per_GPa": 2.6, "kinetic_energy_and_motion": "Gd 67%, Ba 24%"}, {"frequency_cm-1": 138, "symmetry": "E", "allowed_in": "Raman and infrared", "gruneisen_parameter": 2.5, "slope_cm-1_per_GPa": 3.2, "kinetic_energy_and_motion": "Gd 49%, Ba 28%, O 23%"}, {"frequency_cm-1": 153, "symmetry": "E", "allowed_in": "Raman and infrared", "gruneisen_parameter": 2.2, "slope_cm-1_per_GPa": 3.1, "kinetic_energy_and_motion": "O 74%, Ba 17%"}, {"frequency_cm-1": 155, "symmetry": "A2", "allowed_in": "infrared", "gruneisen_parameter": 2.8, "slope_cm-1_per_GPa": 4.0, "kinetic_energy_and_motion": "O 89%"}, {"frequency_cm-1": 180, "symmetry": "E", "allowed_in": "Raman and infrared", "gruneisen_parameter": 0.62, "slope_cm-1_per_GPa": 1.1, "kinetic_energy_and_motion": "Gd 67%, O 32%"}, {"frequency_cm-1": 184, "symmetry": "A2", "allowed_in": "infrared", "gruneisen_parameter": 1.33, "slope_cm-1_per_GPa": 2.3, "kinetic_energy_and_motion": "Gd 86%"}, {"frequency_cm-1": 186, "symmetry": "A1", "allowed_in": "Raman", "gruneisen_parameter": 0.83, "slope_cm-1_per_GPa": 1.4, "kinetic_energy_and_motion": "Gd 79%"}, {"frequency_cm-1": 189, "symmetry": "E", "allowed_in": "Raman and infrared", "gruneisen_parameter": 0.45, "slope_cm-1_per_GPa": 0.8, "kinetic_energy_and_motion": "O 55%, Gd 40%"}, {"frequency_cm-1": 208, "symmetry": "E", "allowed_in": "Raman and infrared", "gruneisen_parameter": 1.27, "slope_cm-1_per_GPa": 2.5, "kinetic_energy_and_motion": "O 77%, Gd 22%"}, {"frequency_cm-1": 215, "symmetry": "A1", "allowed_in": "Raman", "gruneisen_parameter": 1.93, "slope_cm-1_per_GPa": 3.9, "kinetic_energy_and_motion": "O 98%"}, {"frequency_cm-1": 220, "symmetry": "A2", "allowed_in": "infrared", "gruneisen_parameter": 1.53, "slope_cm-1_per_GPa": 3.2, "kinetic_energy_and_motion": "O 78%, Gd 21%; stretches Gd–O"}, {"frequency_cm-1": 255, "symmetry": "A1", "allowed_in": "Raman", "gruneisen_parameter": 1.78, "slope_cm-1_per_GPa": 4.3, "kinetic_energy_and_motion": "O 96%"}, {"frequency_cm-1": 266, "symmetry": "E", "allowed_in": "Raman and infrared", "gruneisen_parameter": 1.1, "slope_cm-1_per_GPa": 2.8, "kinetic_energy_and_motion": "O 89%"}, {"frequency_cm-1": 304, "symmetry": "E", "allowed_in": "Raman and infrared", "gruneisen_parameter": 0.94, "slope_cm-1_per_GPa": 2.7, "kinetic_energy_and_motion": "O 99%"}, {"frequency_cm-1": 313, "symmetry": "E", "allowed_in": "Raman and infrared", "gruneisen_parameter": 0.74, "slope_cm-1_per_GPa": 2.2, "kinetic_energy_and_motion": "O 98%"}, {"frequency_cm-1": 354, "symmetry": "A1", "allowed_in": "Raman", "gruneisen_parameter": 0.84, "slope_cm-1_per_GPa": 2.8, "kinetic_energy_and_motion": "O 98%; stretches Gd–O"}, {"frequency_cm-1": 371, "symmetry": "A2", "allowed_in": "infrared", "gruneisen_parameter": 0.54, "slope_cm-1_per_GPa": 1.9, "kinetic_energy_and_motion": "O 93%"}, {"frequency_cm-1": 403, "symmetry": "E", "allowed_in": "Raman and infrared", "gruneisen_parameter": 2.03, "slope_cm-1_per_GPa": 7.7, "kinetic_energy_and_motion": "O 97%; stretches Gd–O"}, {"frequency_cm-1": 448, "symmetry": "E", "allowed_in": "Raman and infrared", "gruneisen_parameter": 1.71, "slope_cm-1_per_GPa": 7.2, "kinetic_energy_and_motion": "O 98%; stretches Gd–O"}, {"frequency_cm-1": 458, "symmetry": "E", "allowed_in": "Raman and infrared", "gruneisen_parameter": 2.22, "slope_cm-1_per_GPa": 9.6, "kinetic_energy_and_motion": "O 99%; stretches Gd–O"}, {"frequency_cm-1": 513, "symmetry": "A2", "allowed_in": "infrared", "gruneisen_parameter": 1.45, "slope_cm-1_per_GPa": 7.0, "kinetic_energy_and_motion": "O 99%; stretches Gd–O"}, {"frequency_cm-1": 587, "symmetry": "A1", "allowed_in": "Raman", "gruneisen_parameter": 1.08, "slope_cm-1_per_GPa": 6.0, "kinetic_energy_and_motion": "O 98%; stretches Gd–O"}, {"frequency_cm-1": 644, "symmetry": "A2", "allowed_in": "infrared", "gruneisen_parameter": 1.29, "slope_cm-1_per_GPa": 7.8, "kinetic_energy_and_motion": "O 99%; stretches Gd–O"}], "bulk_modulus_GPa": 106, "percent_change_of_axes_for_1_percent_of_volume": {"a": 0.32, "c": 0.35}}, "structure": {"cell": {"a": 6.166, "c": 25.814}, "sites": [["Ba", "3a", 0, 0, 0], ["Ba", "6c", 0, 0, 0.4163], ["Gd", "6c", 0, 0, 0.1557], ["Gd", "6c", 0, 0, 0.2818], ["O", "9d", 0.4266, 0, 0], ["O", "18f", 0.0134, 0.5805, 0.4438]], "relaxed_in": "r²SCAN", "starting_structure": "a calculated one, made by putting other elements into a structure from the Materials Project or the Crystallography Open Database and relaxing it with the learned potential PET-OMat"}, "ground_state": {"method": "r²SCAN", "program": "dft", "energy_above_hull_meV_per_atom": 33, "magnetic_order": "antiferromagnetic", "kind_of_order_is_decided_in_this_method": false}, "notes_on_the_results": {"notes": ["The lowest frequency is too near zero to tell whether the crystal would distort, since for such a vibration a real one under 55 cm⁻¹ can't be told from an imaginary one.", "Its harmonic spectrum, by frozen waves, has a mode of 24i cm⁻¹ at q = (0, 1/2, 1), so the crystal may distort at 0 K, and all of this is for the undistorted structure.", "The remaining notes are on the crystal's structure and ground state.", "The magnetic order is undecided, since the lowest states are too close to rank with confidence.", "The gap depends on the order: in r²SCAN and on the same k-points, another state, with a net moment of 14.0 μB per formula unit, has a gap that is 0.19 eV narrower."]}, "run_times": {"this_property": ["r²SCAN relaxation in a fixed cell, 5 runs (16 atoms, 196 k-points, spin-polarised): from 31 s (1 step) to 70 s (5 steps) on 16 vCPUs (AMD EPYC), summing to 4.7 min.", "r²SCAN finite-difference Γ-point phonons with their ground state, 3 runs (16 atoms, 32 k-points, spin-polarised): 7.0 to 8.0 min each on 16 vCPUs (Intel Xeon), summing to 23 min.", "Together these used 7.3 vCPU-hours."]}}